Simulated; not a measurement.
{"subject": "Diffusion of Cu as an interstitial, at charge +2, along the (011) twin boundary of HfO2 (monoclinic)", "series": ["Interstitials diffusing along the (011) twin boundary of HfO2 (monoclinic), in which the moving element or its charge changes", "Diffusion of Cu as an interstitial, at charge +2, along grain boundaries of HfO2 (monoclinic), in which the boundary changes"], "method": "Plane-wave PAW r²SCAN, at a cutoff of 540 eV, with no spin–orbit coupling, zero-point energy, tunnelling or entropy. The periodic cell has 324 sites and one defect, 9.5 Å from its images. Its size is fixed, as are the atoms at its second boundary, 17.1 Å away on one side and 15.7 Å on the other side. The perfect crystal's cell has 240 sites, and meshes that are about as dense. A learned potential proposed the defect's forms and the hops between them, some of several atoms at once, within about 4.5 Å of the boundary. An optimiser of ours then relaxed on r²SCAN's forces the forms that might be lowest, and the forms and saddles of the lowest routes, aiming at 0.03 eV/Å, on 2 k-points and with a Gaussian smearing of 0.01 eV. For some lesser hop it found only a path that stays under the route's top, and no saddle. Hops in which atoms pass from site to site in a ring round the cell were left out. Each relaxed hop was traced from end to end, in steps that move no atom by more than about 0.7 Å, so a short one may have no points but its ends and its top. No frequencies were calculated. Each energy is a single point on 2 k-points, with a search for lower electronic states, extrapolated from a smearing of 0.01 eV. In the hybrids that search is the program's lighter one. The other methods are such single points on r²SCAN's deciding structures, on 2 k-points, scaled to their own volume of HfO2: HSE06 (510 eV, lengths × 1), DD-PBE0 (510 eV, lengths × 1.001) and PBEsol (510 eV, lengths × 0.9974). Lengths, charges and moments are r²SCAN's. DD-PBE0 is a dielectric-dependent hybrid, whose share of exact exchange, 0.22, is one over r²SCAN's electronic permittivity of the host. The cell's charge is fixed, on a uniform background, with no correction for its images. Levels are means over the k-points, counted from the perfect crystal's valence edge. One with little share near the defect is the host's. The cell's charge bends the bands, and so shifts them by tenths of an eV or more. A route is a chain of hops that carries Cu on without end, at least partly along the named direction, and its migration barrier is its highest point over that defect's lowest form. Each migration barrier counts from the lowest state in its own cell, so where the boundary binds the mover it can have a higher one than the crystal and still carry more.", "known_errors": "In random cases with a gap, a second search, twice as hard and on another potential, changed the easiest direction's value by 0.14 eV on average (10% of the mean value), and by over 0.1 eV in 2 of 12, and the other direction's by 0.05 eV on average (3% of the mean value), and by over 0.1 eV in 1 of 10. In tests, mostly of metals' grain boundaries, a new search in a cell of about twice the area changed the easiest direction's value by 0.15 eV on average (8% of the mean value), and by over 0.1 eV in 7 of 12, and the other direction's by 0.13 eV on average (6% of the mean value), and by over 0.1 eV in 3 of 11. One ordered boundary or interface at 0 K isn't a real one, which is more disordered and has many routes.", "lab_check": "This sort missed its lab check, of migration barriers in oxides. The mean error of r²SCAN was 2.69 eV for 6 measured activation energies, none in HfO₂ (75% of their size, with all of ours too low). Differences between movers in one oxide were off by 2.33 eV, or 166% of their measured size. A measured one can include the cost of forming the defect, which a migration barrier doesn't.", "clean_boundary": {"method": "r²SCAN", "crystal": "monoclinic", "disorientation_deg": 89.54, "energy_J_m2": 0.725, "excess_volume_A": -0.14, "roomiest_hole_radius_A": 2.13, "roomiest_hole_radius_in_the_bulk_A": 2.03, "repeat_in_coincidence_cells": 1, "found_by": "A search of 1,266 trials on interatomic potentials, ranked by the learned PET-MAD, varied the grains' slide, the boundary's number of atoms and its repeat, at the crystal's composition. r²SCAN relaxed the lowest candidates, and this is the lowest of those that ended soundly, or the simplest that ties with it. Another form lies within 3% of its energy.", "electron's_potential_in_the_upper_grain_over_the_lower_eV": -0.46, "parted_faces": "That work of separation is to the faces that its cut leaves. "}, "gap_of_the_perfect_crystal_eV": {"r²SCAN": 4.59, "HSE06": 5.68, "DD-PBE0": 6.15, "PBEsol": 4.0}, "doubts": ["Some of these results are doubtful; see the notes after them."], "in_the_perfect_crystal": [{"defect": "Cu as an interstitial", "searched": {"PET-MAD": {"starts": 68, "forms": 1, "paths": 29}, "r²SCAN": {"forms": 3, "paths": 1, "further_tops_looked_at": 10}}, "forms": [{"form": "A", "Cu": {"neighbours_A": {"O": [1.91, 1.91, 1.91, 1.91]}, "next_atom_beyond_those_A": 2.55, "Voronoi_volume_A3": 9.3, "Bader_charge_e": 1.05, "moment_muB": 0.57}, "levels": {"r²SCAN": {"highest_filled": {"eV": 0.52, "share_near_the_defect": 0.85}, "lowest_empty": {"eV": 2.23, "share_near_the_defect": 0.93}, "cell_moment_muB": 1.0}, "HSE06": {"highest_filled": {"eV": 0.16, "share_near_the_defect": 0.64}, "lowest_empty": {"eV": 3.92, "share_near_the_defect": 0.92}, "cell_moment_muB": 1.0}}, "over_the_lowest_form_eV": {"r²SCAN": 0.0}}], "main_hops": [{"hop": 1, "between_forms": ["A", "A"], "atoms_that_move_A": [["Cu", 3.7]], "Cu_at_the_top": {"neighbours_A": {"O": [1.81, 1.85, 1.87, 1.9]}, "next_atom_beyond_those_A": 2.39, "Voronoi_volume_A3": 9.3, "Bader_charge_e": 0.95, "moment_muB": 0.49}, "levels": {"r²SCAN": {"highest_filled": {"eV": 0.01, "share_near_the_defect": 0.24}, "lowest_empty": {"eV": 0.67, "share_near_the_defect": 0.91}, "cell_moment_muB": 1.0}, "HSE06": {"highest_filled": {"eV": 0.01, "share_near_the_defect": 0.03}, "lowest_empty": {"eV": 2.05, "share_near_the_defect": 0.95}, "cell_moment_muB": 1.0}}, "top_over_its_two_ends_eV": {"r²SCAN": [3.18, 3.18]}, "top_over_the_lowest_form_eV": {"r²SCAN": 3.18}}], "lowest_route_in_any_direction": {"hops_in_a_repeat": 2, "repeat_A": 7.41, "highest_hop": 1, "migration_barrier_eV": {"r²SCAN": 3.18, "HSE06": 3.34, "DD-PBE0": 3.29, "PBEsol": 2.93}}}], "at_the_boundary": [{"defect": "Cu as an interstitial", "searched": {"PET-MAD": {"starts": 224, "forms": 34, "paths": 149}, "r²SCAN": {"forms": 23, "paths": 5, "further_tops_looked_at": 11}}, "forms": [{"form": "A", "Cu": {"height_A": 4.25, "neighbours_A": {"O": [1.85, 1.9, 1.92, 1.92]}, "next_atom_beyond_those_A": 2.52, "Voronoi_volume_A3": 9.2, "Bader_charge_e": 1.04, "moment_muB": 0.56}, "atoms_between_sites": ["Cu", "O", "O", "O", "O", "O", "O"], "host_atoms_well_off_their_sites": 6, "levels": {"r²SCAN": {"highest_filled": {"eV": 0.53, "share_near_the_defect": 0.82}, "lowest_empty": {"eV": 2.17, "share_near_the_defect": 0.91}, "cell_moment_muB": 1.0}, "HSE06": {"highest_filled": {"eV": 0.44, "share_near_the_defect": 0.0}, "lowest_empty": {"eV": 3.82, "share_near_the_defect": 0.91}, "cell_moment_muB": 1.0}}, "over_the_lowest_form_eV": {"r²SCAN": 0.0}}, {"form": "B", "Cu": {"height_A": 4.09, "neighbours_A": {"O": [1.81, 1.87, 1.94]}, "next_atom_beyond_those_A": 2.24, "Voronoi_volume_A3": 9.3, "Bader_charge_e": 1.02, "moment_muB": 0.56}, "levels": {"r²SCAN": {"highest_filled": {"eV": 0.35, "share_near_the_defect": 0.0}, "lowest_empty": {"eV": 1.13, "share_near_the_defect": 0.91}, "cell_moment_muB": 1.0}, "HSE06": {"highest_filled": {"eV": 0.37, "share_near_the_defect": 0.0}, "lowest_empty": {"eV": 2.61, "share_near_the_defect": 0.93}, "cell_moment_muB": 1.0}}, "over_the_lowest_form_eV": {"r²SCAN": 0.03}}, {"form": "C", "Cu": {"height_A": 0.43, "neighbours_A": {"O": [1.94, 2.0, 2.0, 2.02, 2.15, 2.43]}, "next_atom_beyond_those_A": 2.76, "Voronoi_volume_A3": 8.8, "Bader_charge_e": 1.09, "moment_muB": 0.61}, "levels": {"r²SCAN": {"highest_filled": {"eV": 0.46, "share_near_the_defect": 0.0}, "lowest_empty": {"eV": 1.31, "share_near_the_defect": 0.92}, "cell_moment_muB": 1.0}}, "over_the_lowest_form_eV": {"r²SCAN": 0.07}}, {"form": "D", "Cu": {"height_A": 4.13, "neighbours_A": {"O": [1.9, 1.91, 1.93, 1.93]}, "next_atom_beyond_those_A": 2.56, "Voronoi_volume_A3": 9.4, "Bader_charge_e": 1.05, "moment_muB": 0.57}, "atoms_between_sites": ["Cu", "O", "O"], "host_atoms_well_off_their_sites": 1, "levels": {"r²SCAN": {"highest_filled": {"eV": 0.47, "share_near_the_defect": 0.0}, "lowest_empty": {"eV": 1.79, "share_near_the_defect": 0.92}, "cell_moment_muB": 1.0}}, "over_the_lowest_form_eV": {"r²SCAN": 0.36}}, {"form": "E", "Cu": {"height_A": 0.07, "neighbours_A": {"O": [1.8, 1.85, 1.97, 2.14]}, "next_atom_beyond_those_A": 2.5, "Voronoi_volume_A3": 9.1, "Bader_charge_e": 1.04, "moment_muB": 0.57}, "levels": {"r²SCAN": {"highest_filled": {"eV": 0.42, "share_near_the_defect": 0.0}, "lowest_empty": {"eV": 1.43, "share_near_the_defect": 0.9}, "cell_moment_muB": 1.0}}, "over_the_lowest_form_eV": {"r²SCAN": 0.72}}, {"form": "F", "Cu": {"height_A": 1.16, "neighbours_A": {"O": [1.87, 1.91, 1.95, 1.96]}, "next_atom_beyond_those_A": 2.24, "Voronoi_volume_A3": 8.7, "Bader_charge_e": 1.05, "moment_muB": 0.58}, "atoms_between_sites": ["Cu", "O", "O", "O"], "host_atoms_well_off_their_sites": 2, "levels": {"r²SCAN": {"highest_filled": {"eV": 0.39, "share_near_the_defect": 0.0}, "lowest_empty": {"eV": 1.5, "share_near_the_defect": 0.92}, "cell_moment_muB": 1.0}}, "over_the_lowest_form_eV": {"r²SCAN": 0.9}}, {"form": "G", "Cu": {"height_A": 2.77, "neighbours_A": {"O": [1.84, 1.87, 1.98, 2.04]}, "next_atom_beyond_those_A": 2.41, "Voronoi_volume_A3": 9.2, "Bader_charge_e": 1.02, "moment_muB": 0.56}, "levels": {"r²SCAN": {"highest_filled": {"eV": 0.41, "share_near_the_defect": 0.0}, "lowest_empty": {"eV": 1.51, "share_near_the_defect": 0.92}, "cell_moment_muB": 1.0}}, "over_the_lowest_form_eV": {"r²SCAN": 1.39}}], "main_hops": [{"hop": 1, "between_forms": ["E", "F"], "atoms_that_move_A": [["Cu", 1.63], ["O", 1.05], ["O", 0.85]], "Cu_at_the_top": {"height_A": 0.7, "neighbours_A": {"O": [1.88, 1.89, 1.93, 1.99]}, "next_atom_beyond_those_A": 2.46, "Voronoi_volume_A3": 9.1, "Bader_charge_e": 1.03, "moment_muB": 0.56}, "levels": {"r²SCAN": {"highest_filled": {"eV": 0.4, "share_near_the_defect": 0.0}, "lowest_empty": {"eV": 1.04, "share_near_the_defect": 0.94}, "cell_moment_muB": 1.0}}, "top_over_its_two_ends_eV": {"r²SCAN": [0.63, 0.45]}, "top_over_the_lowest_form_eV": {"r²SCAN": 1.35}}, {"hop": 2, "between_forms": ["D", "G"], "atoms_that_move_A": [["Cu", 1.93]], "Cu_at_the_top": {"height_A": 3.02, "neighbours_A": {"O": [1.84, 1.91, 1.94, 2.21, 2.32]}, "next_atom_beyond_those_A": 2.67, "Voronoi_volume_A3": 9.3, "Bader_charge_e": 1.0, "moment_muB": 0.55}, "levels": {"r²SCAN": {"highest_filled": {"eV": 0.42, "share_near_the_defect": 0.0}, "lowest_empty": {"eV": 0.83, "share_near_the_defect": 0.93}, "cell_moment_muB": 1.0}}, "top_over_its_two_ends_eV": {"r²SCAN": [1.16, 0.13]}, "top_over_the_lowest_form_eV": {"r²SCAN": 1.53}}, {"hop": 3, "between_forms": ["C", "E"], "atoms_that_move_A": [["Cu", 2.46]], "Cu_at_the_top": {"height_A": 0.54, "neighbours_A": {"O": [1.87, 1.88, 2.03, 2.04]}, "next_atom_beyond_those_A": 2.4, "Voronoi_volume_A3": 9.2, "Bader_charge_e": 1.0, "moment_muB": 0.52}, "levels": {"r²SCAN": {"highest_filled": {"eV": 0.41, "share_near_the_defect": 0.0}, "lowest_empty": {"eV": 0.71, "share_near_the_defect": 0.9}, "cell_moment_muB": 1.0}}, "top_over_its_two_ends_eV": {"r²SCAN": [1.47, 0.83]}, "top_over_the_lowest_form_eV": {"r²SCAN": 1.55}}, {"hop": 4, "between_forms": ["C", "G"], "atoms_that_move_A": [["Cu", 3.21]], "Cu_at_the_top": {"height_A": 1.96, "neighbours_A": {"O": [1.85, 1.87, 1.91, 1.93]}, "next_atom_beyond_those_A": 2.46, "Voronoi_volume_A3": 9.0, "Bader_charge_e": 0.98, "moment_muB": 0.5}, "levels": {"r²SCAN": {"highest_filled": {"eV": 0.4, "share_near_the_defect": 0.0}, "lowest_empty": {"eV": 0.65, "share_near_the_defect": 0.92}, "cell_moment_muB": 1.0}, "HSE06": {"highest_filled": {"eV": 0.43, "share_near_the_defect": 0.0}, "lowest_empty": {"eV": 2.03, "share_near_the_defect": 0.95}, "cell_moment_muB": 1.0}}, "top_over_its_two_ends_eV": {"r²SCAN": [2.55, 1.23]}, "top_over_the_lowest_form_eV": {"r²SCAN": 2.62}}], "lowest_route_along_[100]": {"hops_in_a_repeat": 7, "repeat_A": {"[100]": 0.87, "normal to [100]": 7.36}, "highest_hop": 4, "migration_barrier_eV": {"r²SCAN": 2.62, "HSE06": 2.78, "DD-PBE0": 2.74, "PBEsol": 2.5}}, "lowest_route_along_the_normal_to_[100]": {"hops_in_a_repeat": 7, "repeat_A": {"[100]": 0.87, "normal to [100]": 7.36}, "highest_hop": 4, "migration_barrier_eV": {"r²SCAN": 2.62, "HSE06": 2.78, "DD-PBE0": 2.74, "PBEsol": 2.5}}}], "result": {"in the perfect crystal": {"migration_barrier_eV": {"r²SCAN": 3.18, "HSE06": 3.34, "DD-PBE0": 3.29, "PBEsol": 2.93}}, "along [100]": {"migration_barrier_eV": {"r²SCAN": 2.62, "HSE06": 2.78, "DD-PBE0": 2.74, "PBEsol": 2.5}}, "along the normal to [100]": {"migration_barrier_eV": {"r²SCAN": 2.62, "HSE06": 2.78, "DD-PBE0": 2.74, "PBEsol": 2.5}}, "easiest_direction_less_the_perfect_crystal_eV": {"r²SCAN": -0.56, "HSE06": -0.56, "DD-PBE0": -0.55, "PBEsol": -0.43}, "agreement": "The methods agree on the sign. In r²SCAN, HSE06, DD-PBE0 and PBEsol the migration barrier is lower along the boundary. They span 0.13 eV, or 23% of the largest. A charged cell gives no segregation energy, so this doesn't say whether the boundary carries more or less than the crystal. A barrier can be higher only because the defect is bound.", "log10_rates": {"about": "The common logarithm of (kT/h) exp(−E/kT), per second, with that migration barrier as E. The prefactor is assumed, and entropies and correlation are left out, so it may be off by a few powers of ten. It's for a defect that is already there.", "at_400_C": {"easiest direction": {"r²SCAN": -6.5, "HSE06": -7.7, "DD-PBE0": -7.4, "PBEsol": -5.6, "spread": 2.1}, "perfect crystal": {"r²SCAN": -10.7, "HSE06": -11.9, "DD-PBE0": -11.5, "PBEsol": -8.8, "spread": 3.1}}, "at_1000_C": {"easiest direction": {"r²SCAN": 3.1, "HSE06": 2.4, "DD-PBE0": 2.6, "PBEsol": 3.5, "spread": 1.1}, "perfect crystal": {"r²SCAN": 0.8, "HSE06": 0.2, "DD-PBE0": 0.4, "PBEsol": 1.8, "spread": 1.6}}}}, "structures": {"of": "Cu as an interstitial, at the boundary, relaxed in r²SCAN", "cell_A": [[9.3556, -7.3571, 0.0], [5.9847, 7.3571, 0.0], [-0.0218, 0.1695, 32.8333]], "boundary_at_z_A": 16.42, "symbols": "O O O Hf O O Hf O O O Hf O Hf O O O Hf O O Hf O O O Hf O Hf O O O Hf O O Hf O O O Hf O Hf O O Hf Hf O O Hf O Hf O O O O Hf O Hf O O Hf O Hf O O O O Hf O Hf O O Hf O Hf O O O O Hf O Hf O O Hf Hf O O O O Hf O Hf O O O Hf O O Hf O O Hf O Hf O O O O Hf O Hf O O Hf O Hf O O O O Hf O Hf O O Hf O Hf O O O O Hf O Hf O O O Hf Hf O O Hf O Hf O O O O Hf O Hf O O Hf O Hf O O O O Hf O Hf O O Hf O Hf O O O O Hf O Hf O O Hf Hf O O O O Hf O Hf O O O Hf O O Hf O O Hf O Hf O O O O Hf O Hf O O Hf O Hf O O O O Hf O Hf O O Hf O Hf O O O O Hf O Hf O O O Hf Hf O O Hf O Hf O O O O Hf O Hf O O Hf O Hf O O O O Hf O Hf O O Hf O Hf O O O O Hf O Hf O O Hf Hf O O O O Hf O Hf O O O Hf O O Hf O O Hf O Hf O O O O Hf O Hf O O Hf O Hf O O O O Hf O Hf O O Hf O Hf O O O O Hf O Hf O Cu", "lowest_form_A": [[0.29, 0.62, 0.23], [1.7, 5.39, 1.12], [0.68, 0.89, 30.3], [5.15, 6.66, 30.52], [4.06, 4.68, 30.62], [3.3, 1.21, 30.68], [4.84, 2.72, 30.76], [1.67, 5.6, 31.04], [1.12, 3.09, 32.28], [4.02, 6.58, 32.41], [2.14, 1.22, 32.44], [3.61, 2.86, 32.51], [2.81, 4.78, 32.51], [5.4, 0.62, 0.23], [6.82, 5.39, 1.12], [5.79, 0.89, 30.3], [10.27, 6.66, 30.52], [9.18, 4.68, 30.62], [8.42, 1.21, 30.68], [9.95, 2.72, 30.76], [6.78, 5.6, 31.04], [6.23, 3.09, 32.28], [9.13, 6.58, 32.41], [7.25, 1.22, 32.44], [8.73, 2.86, 32.51], [7.92, 4.78, 32.51], [10.51, 0.62, 0.23], [11.93, 5.39, 1.12], [10.91, 0.89, 30.3], [15.38, 6.66, 30.52], [14.29, 4.68, 30.62], [13.53, 1.21, 30.68], [15.07, 2.72, 30.76], [11.9, 5.6, 31.04], [11.35, 3.09, 32.28], [14.25, 6.58, 32.41], [12.37, 1.22, 32.44], [13.84, 2.86, 32.51], [13.04, 4.78, 32.51], [3.03, 0.95, 1.43], [4.08, 4.46, 1.45], [4.77, 2.35, 1.47], [5.19, 6.49, 1.65], [1.39, 2.93, 2.32], [0.19, 0.63, 2.69], [2.53, 4.57, 2.96], [3.57, 6.5, 3.2], [2.05, 1.17, 3.34], [3.67, 2.72, 3.36], [0.76, 5.46, 3.47], [0.97, 1.93, 4.91], [3.16, 4.64, 5.0], [4.76, 6.12, 5.04], [3.22, 0.81, 5.15], [4.3, 2.77, 5.4], [1.37, 6.72, 6.0], [5.45, 4.36, 6.02], [1.65, 0.93, 6.64], [2.73, 2.87, 6.91], [2.09, 4.91, 6.91], [3.65, 6.4, 7.04], [5.02, 1.85, 7.21], [0.91, 5.49, 8.51], [2.28, 0.98, 8.69], [3.86, 2.45, 8.76], [3.21, 4.49, 8.82], [4.3, 6.43, 9.04], [0.46, 3.02, 9.77], [4.59, 0.66, 9.66], [1.64, 4.59, 10.28], [2.72, 6.54, 10.55], [1.2, 1.21, 10.64], [2.79, 2.71, 10.74], [4.98, 5.44, 10.81], [5.13, 1.7, 12.25], [2.22, 4.63, 12.36], [3.87, 6.12, 12.34], [2.36, 0.8, 12.52], [3.41, 2.7, 12.74], [5.65, 6.67, 13.14], [4.52, 4.35, 13.38], [0.74, 0.82, 14.07], [1.18, 4.81, 14.24], [1.88, 2.82, 14.24], [2.77, 6.39, 14.25], [4.28, 1.92, 14.65], [5.67, 6.74, 15.62], [3.15, 2.75, 16.07], [2.35, 4.67, 16.02], [3.75, 6.31, 16.03], [1.92, 0.96, 16.09], [4.87, 4.45, 16.19], [4.23, 1.96, 17.56], [1.12, 5.0, 17.77], [2.84, 6.36, 17.86], [1.88, 2.96, 17.9], [0.87, 0.93, 18.06], [5.52, 6.72, 18.5], [4.64, 4.36, 18.92], [3.44, 2.8, 19.39], [2.38, 0.85, 19.61], [3.88, 6.18, 19.72], [2.29, 4.71, 19.82], [5.16, 1.8, 19.89], [5.12, 5.69, 21.26], [2.8, 2.75, 21.42], [1.23, 1.28, 21.5], [2.78, 6.64, 21.6], [1.7, 4.64, 21.84], [0.48, 3.1, 22.32], [4.63, 0.69, 22.5], [4.36, 6.5, 23.08], [3.24, 4.57, 23.3], [3.89, 2.52, 23.37], [2.32, 1.06, 23.48], [0.88, 5.5, 23.64], [5.1, 2.06, 24.92], [3.66, 6.49, 25.08], [2.1, 5.02, 25.22], [2.76, 2.99, 25.28], [1.67, 1.02, 25.52], [1.32, 6.83, 25.99], [5.56, 4.46, 26.3], [4.33, 2.9, 26.75], [3.23, 0.95, 26.97], [4.77, 6.29, 27.08], [3.19, 4.84, 27.15], [0.85, 1.78, 27.33], [0.89, 6.0, 28.66], [3.69, 2.88, 28.75], [2.13, 1.43, 28.87], [3.63, 6.73, 28.96], [2.52, 4.84, 29.18], [1.3, 3.27, 29.53], [8.14, 0.95, 1.43], [9.2, 4.46, 1.45], [9.88, 2.35, 1.47], [10.31, 6.49, 1.65], [6.5, 2.93, 2.31], [5.3, 0.63, 2.69], [7.64, 4.57, 2.96], [8.68, 6.5, 3.2], [7.17, 1.17, 3.34], [8.78, 2.72, 3.36], [5.87, 5.46, 3.47], [6.09, 1.94, 4.91], [8.27, 4.64, 5.0], [9.87, 6.13, 5.04], [8.34, 0.81, 5.16], [9.42, 2.77, 5.41], [6.49, 6.72, 5.98], [10.57, 4.37, 6.01], [6.76, 0.93, 6.64], [7.85, 2.88, 6.91], [7.21, 4.92, 6.91], [8.77, 6.4, 7.04], [10.14, 1.87, 7.22], [6.05, 5.52, 8.5], [7.4, 0.97, 8.69], [8.97, 2.45, 8.76], [8.35, 4.5, 8.84], [9.4, 6.45, 9.06], [5.59, 3.0, 9.73], [9.72, 0.66, 9.64], [6.76, 4.58, 10.29], [7.83, 6.53, 10.56], [6.31, 1.21, 10.6], [7.89, 2.69, 10.73], [10.19, 5.63, 10.89], [10.21, 1.59, 12.24], [7.37, 4.62, 12.34], [8.93, 6.1, 12.39], [7.46, 0.81, 12.53], [8.51, 2.72, 12.73], [10.5, 6.67, 13.72], [9.73, 4.27, 13.19], [5.91, 0.9, 14.04], [6.22, 4.96, 14.33], [6.99, 2.89, 14.24], [7.9, 6.33, 14.26], [9.4, 1.94, 14.64], [10.78, 6.81, 16.58], [8.22, 2.72, 16.04], [7.48, 4.66, 16.08], [8.89, 6.33, 16.03], [7.04, 0.95, 16.02], [10.02, 4.5, 15.97], [9.37, 1.99, 17.55], [6.28, 4.88, 17.81], [7.96, 6.39, 17.84], [6.98, 2.86, 17.9], [5.84, 0.85, 18.0], [10.88, 6.66, 19.02], [9.68, 4.38, 18.77], [8.52, 2.79, 19.36], [7.48, 0.81, 19.61], [9.02, 6.17, 19.75], [7.4, 4.67, 19.78], [10.28, 1.77, 19.97], [10.11, 5.52, 21.34], [7.93, 2.72, 21.4], [6.3, 1.27, 21.45], [7.86, 6.61, 21.58], [6.78, 4.63, 21.82], [5.58, 3.07, 22.31], [9.8, 0.68, 22.47], [9.43, 6.5, 23.09], [8.34, 4.54, 23.31], [8.99, 2.53, 23.36], [7.47, 1.03, 23.46], [6.02, 5.46, 23.64], [10.2, 2.04, 24.91], [8.78, 6.47, 25.1], [7.22, 5.0, 25.22], [7.87, 2.97, 25.27], [6.77, 1.02, 25.52], [6.42, 6.83, 25.97], [10.66, 4.44, 26.32], [9.43, 2.89, 26.75], [8.34, 0.95, 26.97], [9.87, 6.29, 27.08], [8.3, 4.83, 27.15], [5.96, 1.8, 27.32], [6.0, 5.99, 28.66], [8.8, 2.87, 28.75], [7.24, 1.43, 28.87], [8.74, 6.73, 28.96], [7.63, 4.84, 29.18], [6.42, 3.27, 29.53], [13.25, 0.95, 1.43], [14.31, 4.46, 1.45], [15.0, 2.35, 1.47], [15.42, 6.49, 1.65], [11.62, 2.93, 2.31], [10.42, 0.63, 2.69], [12.76, 4.57, 2.96], [13.8, 6.5, 3.2], [12.28, 1.17, 3.34], [13.9, 2.72, 3.37], [10.98, 5.46, 3.47], [11.2, 1.93, 4.91], [13.38, 4.64, 5.0], [14.98, 6.12, 5.04], [13.45, 0.81, 5.16], [14.53, 2.77, 5.41], [11.6, 6.72, 5.98], [15.67, 4.36, 6.01], [11.88, 0.93, 6.64], [12.96, 2.88, 6.92], [12.32, 4.92, 6.91], [13.88, 6.4, 7.05], [15.24, 1.84, 7.23], [11.14, 5.5, 8.5], [12.51, 0.98, 8.68], [14.08, 2.45, 8.77], [13.46, 4.5, 8.85], [14.53, 6.44, 9.06], [10.66, 3.03, 9.8], [14.8, 0.64, 9.71], [11.86, 4.6, 10.28], [12.96, 6.55, 10.57], [11.42, 1.21, 10.6], [13.0, 2.71, 10.72], [15.31, 5.62, 10.91], [15.4, 1.79, 12.24], [12.48, 4.65, 12.34], [14.06, 6.11, 12.4], [12.58, 0.81, 12.49], [13.66, 2.71, 12.7], [15.56, 6.65, 13.85], [14.8, 4.31, 13.27], [11.03, 0.9, 14.02], [11.37, 4.83, 14.25], [12.1, 2.82, 14.21], [12.92, 6.37, 14.24], [14.46, 1.92, 14.58], [15.94, 6.82, 16.58], [13.38, 2.74, 16.04], [12.61, 4.66, 15.99], [14.07, 6.31, 15.93], [12.17, 0.95, 16.06], [15.14, 4.48, 16.01], [14.53, 1.94, 17.49], [11.32, 4.98, 17.7], [13.12, 6.34, 17.76], [12.1, 2.89, 17.83], [11.01, 0.89, 17.93], [15.81, 6.74, 18.95], [14.8, 4.37, 18.81], [13.67, 2.74, 19.31], [12.61, 0.88, 19.62], [13.84, 6.05, 19.65], [12.43, 4.57, 19.78], [15.39, 1.73, 19.89], [15.26, 5.65, 21.26], [13.14, 2.81, 21.42], [11.69, 1.38, 21.59], [12.92, 6.56, 21.58], [11.86, 4.65, 21.86], [10.75, 3.05, 22.39], [14.88, 0.73, 22.55], [14.49, 6.47, 23.14], [13.47, 4.58, 23.34], [14.17, 2.56, 23.41], [12.59, 1.1, 23.49], [11.13, 5.5, 23.66], [15.36, 2.09, 24.94], [13.89, 6.48, 25.12], [12.32, 5.0, 25.25], [13.0, 2.98, 25.3], [11.88, 1.02, 25.53], [11.54, 6.82, 26.0], [15.79, 4.46, 26.31], [14.56, 2.9, 26.77], [13.46, 0.95, 26.98], [15.0, 6.29, 27.09], [13.42, 4.83, 27.17], [11.07, 1.79, 27.32], [11.11, 5.99, 28.66], [13.92, 2.87, 28.76], [12.36, 1.43, 28.87], [13.86, 6.73, 28.96], [12.74, 4.84, 29.18], [11.53, 3.27, 29.53], [9.76, 0.06, 20.67]], "top_of_the_easiest_route_A": [[0.29, 0.62, 0.23], [1.7, 5.39, 1.12], [0.68, 0.89, 30.3], [5.15, 6.66, 30.52], [4.06, 4.68, 30.62], [3.3, 1.21, 30.68], [4.84, 2.72, 30.76], [1.67, 5.6, 31.04], [1.12, 3.09, 32.28], [4.02, 6.58, 32.41], [2.14, 1.22, 32.44], [3.61, 2.86, 32.51], [2.81, 4.78, 32.51], [5.4, 0.62, 0.23], [6.82, 5.39, 1.12], [5.79, 0.89, 30.3], [10.27, 6.66, 30.52], [9.18, 4.68, 30.62], [8.42, 1.21, 30.68], [9.95, 2.72, 30.76], [6.78, 5.6, 31.04], [6.23, 3.09, 32.28], [9.13, 6.58, 32.41], [7.25, 1.22, 32.44], [8.73, 2.86, 32.51], [7.92, 4.78, 32.51], [10.51, 0.62, 0.23], [11.93, 5.39, 1.12], [10.91, 0.89, 30.3], [15.38, 6.66, 30.52], [14.29, 4.68, 30.62], [13.53, 1.21, 30.68], [15.07, 2.72, 30.76], [11.9, 5.6, 31.04], [11.35, 3.09, 32.28], [14.25, 6.58, 32.41], [12.37, 1.22, 32.44], [13.84, 2.86, 32.51], [13.04, 4.78, 32.51], [3.04, 0.94, 1.43], [4.09, 4.46, 1.45], [4.78, 2.35, 1.46], [5.2, 6.49, 1.65], [1.4, 2.93, 2.31], [0.2, 0.62, 2.69], [2.55, 4.57, 2.95], [3.59, 6.49, 3.2], [2.07, 1.17, 3.34], [3.69, 2.71, 3.36], [0.77, 5.45, 3.47], [1.01, 1.94, 4.91], [3.19, 4.63, 4.99], [4.79, 6.12, 5.04], [3.26, 0.8, 5.14], [4.33, 2.76, 5.4], [1.43, 6.71, 5.96], [5.48, 4.36, 6.03], [1.69, 0.92, 6.64], [2.77, 2.87, 6.91], [2.14, 4.91, 6.89], [3.7, 6.41, 7.03], [5.05, 1.81, 7.22], [1.01, 5.56, 8.49], [2.35, 0.97, 8.68], [3.92, 2.46, 8.76], [3.29, 4.51, 8.8], [4.36, 6.44, 9.03], [0.58, 3.01, 9.65], [4.63, 0.66, 9.74], [1.71, 4.6, 10.26], [2.79, 6.55, 10.55], [1.28, 1.24, 10.59], [2.87, 2.75, 10.71], [5.08, 5.47, 10.84], [5.28, 1.86, 12.25], [2.37, 4.66, 12.33], [3.96, 6.18, 12.35], [2.48, 0.88, 12.47], [3.53, 2.78, 12.71], [5.76, 6.76, 13.23], [4.63, 4.42, 13.44], [0.92, 0.96, 13.99], [1.25, 4.99, 14.16], [1.96, 2.91, 14.22], [2.96, 6.41, 14.24], [4.31, 1.94, 14.6], [5.64, 6.41, 15.88], [3.16, 2.75, 16.02], [2.32, 4.65, 16.02], [3.67, 6.29, 16.09], [1.9, 0.98, 16.1], [4.78, 4.14, 16.46], [4.16, 1.73, 17.56], [1.09, 4.81, 17.83], [2.68, 6.3, 17.91], [1.88, 2.86, 17.94], [0.82, 0.93, 18.11], [5.42, 6.74, 18.54], [4.57, 4.32, 19.03], [3.2, 2.76, 19.55], [2.33, 0.81, 19.68], [3.83, 6.13, 19.79], [2.2, 4.67, 19.85], [5.0, 1.77, 19.93], [5.09, 5.73, 21.29], [2.69, 2.74, 21.49], [1.15, 1.23, 21.6], [2.72, 6.58, 21.63], [1.56, 4.65, 21.89], [0.35, 3.08, 22.3], [4.61, 0.72, 22.56], [4.28, 6.5, 23.12], [3.17, 4.56, 23.32], [3.85, 2.54, 23.42], [2.29, 1.07, 23.5], [0.8, 5.44, 23.67], [5.09, 2.1, 24.93], [3.63, 6.48, 25.12], [2.06, 5.01, 25.24], [2.73, 2.99, 25.3], [1.62, 1.02, 25.54], [1.26, 6.84, 25.96], [5.54, 4.46, 26.35], [4.31, 2.91, 26.77], [3.2, 0.95, 26.97], [4.74, 6.3, 27.09], [3.17, 4.84, 27.16], [0.81, 1.78, 27.34], [0.88, 6.01, 28.66], [3.68, 2.88, 28.76], [2.12, 1.43, 28.87], [3.62, 6.73, 28.96], [2.51, 4.84, 29.18], [1.29, 3.27, 29.53], [8.15, 0.94, 1.43], [9.2, 4.46, 1.45], [9.9, 2.35, 1.46], [10.31, 6.49, 1.65], [6.52, 2.93, 2.31], [5.32, 0.62, 2.69], [7.66, 4.57, 2.95], [8.7, 6.49, 3.2], [7.18, 1.17, 3.34], [8.8, 2.71, 3.36], [5.88, 5.45, 3.47], [6.13, 1.94, 4.91], [8.3, 4.63, 4.99], [9.9, 6.12, 5.04], [8.37, 0.8, 5.15], [9.44, 2.76, 5.4], [6.54, 6.71, 5.96], [10.59, 4.36, 6.03], [6.8, 0.92, 6.64], [7.89, 2.87, 6.91], [7.25, 4.91, 6.9], [8.82, 6.4, 7.04], [10.16, 1.81, 7.22], [6.12, 5.54, 8.5], [7.45, 0.97, 8.69], [9.02, 2.45, 8.76], [8.4, 4.5, 8.81], [9.48, 6.44, 9.04], [5.68, 3.02, 9.7], [9.73, 0.65, 9.74], [6.83, 4.61, 10.27], [7.91, 6.56, 10.56], [6.38, 1.24, 10.62], [7.96, 2.74, 10.73], [10.19, 5.48, 10.84], [10.38, 1.89, 12.23], [7.47, 4.68, 12.36], [9.08, 6.18, 12.36], [7.56, 0.85, 12.52], [8.61, 2.76, 12.73], [10.85, 6.7, 13.27], [9.73, 4.4, 13.4], [5.99, 0.9, 14.07], [6.4, 4.99, 14.18], [7.07, 2.88, 14.26], [8.09, 6.49, 14.28], [9.45, 1.95, 14.59], [10.92, 6.97, 15.88], [8.37, 2.81, 16.03], [7.52, 4.73, 15.95], [8.96, 6.37, 16.09], [7.18, 0.93, 16.12], [9.96, 4.49, 16.25], [9.47, 1.96, 17.5], [6.23, 5.11, 17.62], [7.88, 6.41, 17.83], [7.22, 3.15, 17.84], [5.8, 0.43, 17.64], [10.46, 6.48, 18.42], [9.77, 4.19, 19.1], [8.54, 2.64, 19.4], [7.29, 0.78, 19.43], [8.91, 6.06, 19.78], [7.35, 4.71, 19.84], [10.14, 1.43, 19.91], [10.21, 5.74, 21.26], [7.85, 2.65, 21.37], [6.26, 1.25, 21.48], [7.83, 6.58, 21.65], [6.72, 4.62, 21.85], [5.5, 3.08, 22.29], [9.75, 0.7, 22.64], [9.4, 6.51, 23.1], [8.3, 4.54, 23.28], [8.95, 2.52, 23.39], [7.38, 1.06, 23.46], [5.94, 5.42, 23.67], [10.21, 2.13, 24.92], [8.74, 6.47, 25.1], [7.18, 5.01, 25.22], [7.84, 2.98, 25.28], [6.74, 1.02, 25.52], [6.38, 6.83, 25.96], [10.66, 4.46, 26.34], [9.42, 2.91, 26.76], [8.31, 0.96, 26.97], [9.86, 6.29, 27.09], [8.28, 4.84, 27.16], [5.93, 1.77, 27.34], [5.99, 6.0, 28.66], [8.79, 2.88, 28.76], [7.24, 1.43, 28.86], [8.73, 6.73, 28.96], [7.62, 4.84, 29.18], [6.4, 3.27, 29.52], [13.26, 0.94, 1.43], [14.32, 4.46, 1.45], [15.01, 2.35, 1.46], [15.42, 6.49, 1.65], [11.63, 2.93, 2.31], [10.43, 0.62, 2.69], [12.77, 4.57, 2.95], [13.81, 6.49, 3.2], [12.3, 1.17, 3.34], [13.91, 2.71, 3.36], [11.0, 5.45, 3.47], [11.24, 1.94, 4.91], [13.42, 4.63, 4.99], [15.02, 6.12, 5.04], [13.48, 0.8, 5.14], [14.56, 2.76, 5.4], [11.65, 6.71, 5.96], [15.7, 4.36, 6.03], [11.92, 0.92, 6.64], [13.0, 2.86, 6.9], [12.36, 4.91, 6.89], [13.93, 6.4, 7.03], [15.27, 1.8, 7.21], [11.23, 5.54, 8.5], [12.57, 0.97, 8.68], [14.14, 2.45, 8.76], [13.5, 4.5, 8.79], [14.58, 6.43, 9.03], [10.78, 3.01, 9.69], [14.86, 0.66, 9.74], [11.94, 4.59, 10.26], [13.01, 6.56, 10.57], [11.48, 1.23, 10.61], [13.09, 2.73, 10.71], [15.25, 5.4, 10.8], [15.52, 1.9, 12.22], [12.56, 4.63, 12.35], [14.18, 6.18, 12.34], [12.68, 0.85, 12.48], [13.73, 2.74, 12.71], [16.04, 6.72, 12.98], [14.84, 4.41, 13.41], [11.04, 0.86, 14.01], [11.53, 4.88, 14.16], [12.18, 2.82, 14.21], [13.17, 6.38, 14.28], [14.57, 1.9, 14.61], [15.96, 6.66, 15.44], [13.44, 2.69, 16.04], [12.55, 4.56, 15.98], [14.11, 6.2, 16.06], [12.2, 0.89, 16.14], [15.06, 4.36, 16.3], [14.52, 1.92, 17.56], [11.32, 4.66, 17.82], [12.94, 6.09, 17.81], [12.14, 2.78, 17.95], [11.03, 0.85, 18.09], [15.49, 6.64, 18.2], [14.88, 4.28, 19.04], [13.67, 2.71, 19.45], [12.56, 0.81, 19.64], [14.01, 6.13, 19.7], [12.5, 4.64, 19.84], [15.36, 1.66, 19.95], [15.31, 5.78, 21.23], [12.97, 2.69, 21.44], [11.4, 1.23, 21.54], [12.94, 6.61, 21.57], [11.83, 4.62, 21.84], [10.58, 3.07, 22.21], [14.84, 0.7, 22.64], [14.49, 6.52, 23.07], [13.4, 4.57, 23.28], [14.05, 2.53, 23.41], [12.49, 1.06, 23.49], [11.05, 5.42, 23.65], [15.32, 2.11, 24.94], [13.85, 6.48, 25.09], [12.29, 5.02, 25.22], [12.96, 2.99, 25.29], [11.84, 1.02, 25.53], [11.49, 6.84, 25.95], [15.77, 4.46, 26.35], [14.53, 2.91, 26.76], [13.42, 0.96, 26.97], [14.97, 6.3, 27.09], [13.39, 4.84, 27.16], [11.04, 1.78, 27.34], [11.11, 6.01, 28.66], [13.9, 2.88, 28.76], [12.35, 1.43, 28.87], [13.85, 6.73, 28.96], [12.74, 4.84, 29.18], [11.52, 3.27, 29.53], [5.5, 2.76, 18.37]]}, "notes_on_the_results": {"doubts": ["For Cu as an interstitial, at the boundary: its lowest form also has O of the clean cell over 0.7 Å from any site, as when the guest pushes an atom aside or takes its place. The relaxed hops of its routes don't pass that form, so its barriers assume equilibrium between the forms, and leaving it may take more.", "For Cu as an interstitial, at the boundary: it probably lies lower just beyond the searched zone, so it may not stay at the boundary.", "For Cu as an interstitial, at the boundary: the two grains differ in potential, which draws its charge to one side, and which a real boundary's space charge would partly screen."]}, "run_times": ["search for forms and paths on the learned potential PET-MAD (325 atoms): 14,531 s on 16 vCPUs (AMD EPYC 9755).", "r²SCAN relaxations of forms, paths and saddles in the DFT code, 65 runs (325 atoms): 61 to 1,120 s each on one H100.", "search for forms and paths on the learned potential PET-MAD, 15 runs (241 to 325 atoms): 1 to 9,413 s each on 8 vCPUs (AMD EPYC 9755).", "r²SCAN single point, with a search for lower electronic states, in the DFT code, 14 runs (240 to 325 atoms): 27 to 78 s each on one H100.", "HSE06 stresses of the perfect crystal, for its lattice, in the DFT code (12 atoms): 42 s on 16 vCPUs (AMD EPYC).", "HSE06 single point, with a search for lower electronic states, in the DFT code, 5 runs (241 to 325 atoms): 85 to 188 s each on one H100.", "r²SCAN electronic permittivity of the perfect crystal (12 atoms): 29 s on 16 vCPUs (AMD EPYC).", "DD-PBE0 stresses of the perfect crystal, for its lattice, in the DFT code (12 atoms): 34 s on 16 vCPUs (AMD EPYC).", "DD-PBE0 single point, with a search for lower electronic states, in the DFT code, 5 runs (241 to 325 atoms): 94 to 234 s each on one H100.", "PBEsol stresses of the perfect crystal, for its lattice, in the DFT code (12 atoms): 10 s on 16 vCPUs (AMD EPYC).", "PBEsol single point, with a search for lower electronic states, in the DFT code, 5 runs (241 to 325 atoms): 28 to 71 s each on one H100.", "r²SCAN single point, with a search for lower electronic states, in the DFT code (324 atoms): 44 s on one H200.", "HSE06 single point, with a search for lower electronic states, in the DFT code, 2 runs (240 to 324 atoms): 86 to 144 s each on one H200.", "DD-PBE0 single point, with a search for lower electronic states, in the DFT code, 2 runs (240 to 324 atoms): 99 to 169 s each on one H200.", "PBEsol single point, with a search for lower electronic states, in the DFT code, 2 runs (240 to 324 atoms): 21 to 27 s each on one H200.", "r²SCAN band edges of the perfect crystal (12 atoms): 5 s on 16 vCPUs (AMD EPYC).", "HSE06 band edges of the perfect crystal (12 atoms): 14 s on 16 vCPUs (AMD EPYC).", "DD-PBE0 band edges of the perfect crystal (12 atoms): 16 s on 16 vCPUs (AMD EPYC).", "PBEsol band edges of the perfect crystal (12 atoms): 4 s on 16 vCPUs (AMD EPYC).", "r²SCAN relaxations of forms, paths and saddles in the DFT code, 38 runs (241 atoms): 854 to 20,097 s each on 16 vCPUs (AMD EPYC 9755, Intel Xeon 6975P-C, Intel Xeon Platinum 8375C)."]}